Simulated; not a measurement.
{"formula": "RbSn2MoF8", "space_group": "P-1", "property": "Mössbauer parameters", "of": {"nucleus": "119Sn"}, "method": {"name": "r²SCAN", "program": "dft", "known_error": "In our tests its isomer shifts missed 27 measured ones by 0.12 mm/s on average, and its splittings were typically a quarter off, and too large for tin(II)."}, "notes": ["The parameters are for atoms at rest. Velocities are for the γ ray of 23.87 keV. They are calculated without the U, on the structure and in the magnetic order that r²SCAN+U gave. The splitting has the sign of eQVzz, for the excited level's tabulated quadrupole moment Q of −132 mb (Stone, IAEA, INDC(NDS)-0833, 2021).", "The hyperfine field rests on the calculated magnetic order, leaves out its orbital and dipolar parts, and isn't given as a value. At Sb in Pd₂MnSb it was 15% too large (Phys. Rev. C 13, OSTI 7362589).", "The isomer shift is against CaSnO₃ or SnO₂, from the density at the nucleus by a straight line that is fitted to the measured shifts of 27 sites. How well it ranks similar crystals hasn't been tested.", "Spin–orbit coupling is left out, which can move the gradients at and beside Sn. In our tests it moved some heavy elements' by next to nothing, and Bi's in Bi₂Se₃ by over half.", "The gradients are those of the magnetic state, whose order, uneven filling of the orbitals or slight distortion can give a site a gradient or an asymmetry that the structure's symmetry forbids.", "The remaining notes are on the crystal's structure and ground state.", "The gap in r²SCAN+U may be too narrow, but a U on Mo or W can also open a gap in a crystal that is really a metal.", "r²SCAN+U can choose the wrong magnetic order, or give one to a crystal that really has none."], "caution": "The crystal's structure or ground state is in some doubt; see the notes after the results.", "values": {"sites": {"Sn": {"isomer_shift_mm_per_s": 3.61, "quadrupole_splitting_mm_per_s": 1.49, "Vzz_1e21_V_per_m2": -17.9, "asymmetry": 0.13, "Vzz_axis": "at 38° to its shortest bond (to F)", "contact_hyperfine_field_T": null}}}, "structure": {"cell": {"a": 5.045, "b": 5.921, "c": 7.916, "alpha": 97.29, "beta": 115.48, "gamma": 90.48}, "sites": [["Rb", "1a", 0, 0, 0], ["Sn", "2i", 0.4065, 0.4766, 0.7469], ["Mo", "1b", 0, 0, 0.5], ["F", "2i", 0.0309, 0.2676, 0.7139], ["F", "2i", -0.0065, 0.7276, 0.6359], ["F", "2i", 0.4435, 0.0763, 0.661], ["F", "2i", 0.368, 0.673, -0.0089]], "relaxed_in": "r²SCAN+U (U = 2.7 eV on Mo)", "starting_structure": "a calculated one from the Alexandria database"}, "ground_state": {"method": "r²SCAN+U", "program": "dft", "energy_above_hull_meV_per_atom": 42, "magnetic_order": "antiferromagnetic", "kind_of_order_is_decided_in_this_method": false}, "notes_on_the_results": {"notes": ["At Sn the calculation gives a contact hyperfine field of size 0.6 T.", "By Löwdin's projections, Sn's valence shell holds 1.77 s and 1.10 p electrons, of which the p orbital along the axis of Vzz holds 0.50 electrons, and the two across it 0.30 each on average. These counts move charge from anions to cations, so they compare only between sites with like neighbours, and to about 0.03 electron. In our tests an imbalance of under 0.2 electron followed the gradient poorly. In a few test crystals an s electron was worth about +3.6 mm/s of shift, and a p electron −0.4.", "The remaining notes are on the crystal's structure and ground state.", "The crystal's relaxation moved far from the starting structure.", "Started from a learned potential's guess instead, DFT relaxes the crystal into another form, with space group P-1 and 17.45 Å³ per atom, which is 4 meV per atom lower."]}, "run_times": {"this_property": ["r²SCAN single point, 2 runs (24 atoms, spin-polarised): 14 s (24 k-points) and 33 s (96 k-points) on 16 vCPUs (Intel Xeon).", "r²SCAN single point with electric field gradients (24 atoms, 96 k-points, spin-polarised): 47 s on 16 vCPUs (Intel Xeon).", "r²SCAN single point (24 atoms, 96 k-points, spin-polarised): 1.9 min on 16 vCPUs (Intel Xeon).", "Together these used 56 vCPU-minutes."]}}